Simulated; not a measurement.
{"formula": "WMo3Se8", "space_group": "P-6m2", "property": "lattice thermal conductivity", "of": {"temperature_K": 600}, "method": {"name": "the phonons' Boltzmann equation with three-phonon, four-phonon and isotope scattering, and wave-like tunnelling between branches, on forces from r²SCAN+rVV10", "program": "The DFT code, phono3py 4.13 and FourPhonon 1.3, with our own scripts for the force constants", "known_error": "In our test of r²SCAN+rVV10 near 300 K on 14 crystals of layers or chains, and none of molecules, it was typically a factor of 1.4 from the measured value, and mostly too high."}, "notes": ["W and Mo are ordered here on sites with like surroundings, over which a real sample may mix them at random. The conductivity is the ordered model's. Scattering by disorder is left out, so the disordered alloy's may be several times lower, above all where it mixes unlike masses.", "The conductivity is a mean over directions, for the perfect lattice as it is at 0 K, whether or not that survives to this temperature.", "The force constants were fitted to the forces in 90 randomly displaced supercells, with Born charges found by perturbation theory with r²SCAN.", "Across weak bonds the value is the least sure: in three layered crystals, other random supercells moved it by 11 to 24%, and the ratio of the best direction to the worst by up to 37%.", "The strongest bonds set the cubic forces' share, which says little of a loosely held atom.", "The carriers' medians are weighted by the heat that each mode carries, and that of the free path needn't be the product of the other two. These medians follow whichever modes still carry the heat, so more scattering can raise them.", "The carriers' speed along a direction is only its part that way, and the figures that name no direction are of the mean.", "Branches are counted from the lowest at each wavevector.", "The phonons' mesh has 675 wavevectors, and a listed mode's share of the heat is that of all its equivalent wavevectors together. The modes nearest Γ also stand for the longer waves that the mesh misses, so their shares, and those of the lowest frequencies, depend on the mesh.", "The grains' walls are taken to scatter every phonon.", "Wavevectors q are in the reciprocal axes of the conventional cell.", "The values leave out spin–orbit coupling."], "caution": "Some of these results are doubtful; see the notes after them.", "values": {"conductivity_W_per_m_K": 17, "conductivity_by_axis_W_per_m_K": {"a": 25, "b": 25, "c": 0.77}, "isotopically_pure_conductivity_W_per_m_K": 18, "conductivity_in_100_nm_grains_W_per_m_K": 9.8, "lattice_thermal_diffusivity_mm2_per_s": 8.7, "isochoric_heat_capacity_MJ_per_m3_K": 1.96, "heat_carriers": {"median_free_path_nm": 62, "median_speed_km_per_s": 2.8, "median_lifetime_ps": 18, "percent_of_heat_capacity_that_carries_half_the_heat": 3.3}, "heat_carriers_along_the_best_direction": {"median_speed_km_per_s": 2.4, "median_lifetime_ps": 18, "percent_of_heat_capacity_that_carries_half_the_heat": 2.0}, "heat_carriers_along_the_worst_direction": {"median_speed_km_per_s": 1.4, "median_lifetime_ps": 69, "percent_of_heat_capacity_that_carries_half_the_heat": 0.08}, "frequency_below_which_heat_is_carried_cm-1": {"50%": 69, "90%": 123}, "percent_of_heat_by_frequency_cm-1": {"0 to 40": 18, "40 to 60": 22, "60 to 80": 22, "80 to 100": 16, "100 to 120": 11, "120 to 140": 7, "over 140": 4}, "percent_of_heat_by_branch": {"1": 10, "2": 8, "3": 7, "4": 7, "5": 7, "6": 7, "7 to 36": 54}, "modes_that_carry_the_most_heat": [{"branch": 10, "at": "q = (1/15, 0, 1/3)", "equivalent_wavevectors": 12, "frequency_cm-1": 41, "speed_km_per_s": 4.7, "lifetime_ps": 69, "percent_of_heat": 3.3}, {"branch": 8, "at": "q = (1/15, 0, 1/3)", "equivalent_wavevectors": 12, "frequency_cm-1": 38, "speed_km_per_s": 3.8, "lifetime_ps": 48, "percent_of_heat": 2.5}, {"branch": 8, "at": "q = (1/15, 0, 0)", "equivalent_wavevectors": 6, "frequency_cm-1": 38, "speed_km_per_s": 4.5, "lifetime_ps": 56, "percent_of_heat": 2.3}, {"branch": 11, "at": "q = (1/15, 0, 1/3)", "equivalent_wavevectors": 12, "frequency_cm-1": 44, "speed_km_per_s": 4.1, "lifetime_ps": 43, "percent_of_heat": 1.9}, {"branch": 12, "at": "q = (1/15, 0, 1/3)", "equivalent_wavevectors": 12, "frequency_cm-1": 46, "speed_km_per_s": 4.1, "lifetime_ps": 36, "percent_of_heat": 1.6}, {"branch": 3, "at": "q = (1/15, 0, 1/3)", "equivalent_wavevectors": 12, "frequency_cm-1": 25, "speed_km_per_s": 2.9, "lifetime_ps": 54, "percent_of_heat": 1.4}, {"branch": 9, "at": "q = (2/15, 1/15, 1/3)", "equivalent_wavevectors": 24, "frequency_cm-1": 87, "speed_km_per_s": 3.2, "lifetime_ps": 25, "percent_of_heat": 1.4}, {"branch": 9, "at": "q = (2/15, 0, 1/3)", "equivalent_wavevectors": 12, "frequency_cm-1": 71, "speed_km_per_s": 3.8, "lifetime_ps": 40, "percent_of_heat": 1.4}], "heat_capacity_weighted_anharmonic_linewidth_percent_of_frequency": 0.61, "cubic_forces_at_classical_thermal_displacements_percent_of_harmonic": 18, "four_phonon_percent_of_heat_carrying_phonons_scattering": 3, "tunnelling_percent_of_conductivity": 0}, "structure": {"cell": {"a": 3.304, "c": 26.212}, "sites": [["W", "1a", 0, 0, 0], ["Mo", "1b", 0, 0, 0.5], ["Mo", "2h", "1/3", "2/3", 0.2502], ["Se", "2g", 0, 0, 0.187], ["Se", "2g", 0, 0, 0.3135], ["Se", "2h", "1/3", "2/3", 0.0635], ["Se", "2h", "1/3", "2/3", 0.4368]], "relaxed_in": "r²SCAN+rVV10", "starting_structure": "a calculated one from the Alexandria database"}, "ground_state": {"method": "r²SCAN+rVV10", "program": "dft", "energy_above_hull_meV_per_atom": 0, "magnetic_order": "none"}, "notes_on_the_results": {"notes": ["The conductivity would be 4% higher without four-phonon scattering, and 16% lower in the relaxation-time approximation.", "Our own correction for the longest sound waves, which phono3py's mesh samples poorly, gives 5% of the conductivity.", "In its harmonic spectrum, by frozen waves, a mode at Γ or on the zone's boundary is too soft, beside the calculation's noise, to be sure of its frequency or that it's real.", "The remaining notes are on the crystal's structure and ground state.", "The crystal's relaxation began in space group P3m1 with 12 atoms in the primitive cell, and ended within 0.03 Å of the higher symmetry of space group P-6m2.", "At its size, the gap in r²SCAN+rVV10 is typically 20 to 40% too narrow, by our tests, and can be under half the real one."]}, "run_times": {"this_property": ["Drawing of randomly displaced supercells: 1 s on 4 vCPUs (AMD EPYC).", "r²SCAN+rVV10 single point, 94 runs: from 8 s (36 atoms, 9 k-points) to 39 s (60 atoms, 12 k-points) on 16 vCPUs, summing to 31 min.", "r²SCAN DFPT permittivity and Born charges with their ground state (12 atoms, 200 k-points, 200-point k-mesh for the density and further k-points of its own for the field's response): 31 s on 16 vCPUs (AMD EPYC).", "phono3py and FourPhonon, phonon Boltzmann transport with three-phonon scattering and randomly sampled four-phonon processes, after a fit of force constants to given forces (12 atoms, 675 three-phonon q-points): 5.3 min on 16 vCPUs (AMD EPYC).", "Together these used 9.8 vCPU-hours."]}}